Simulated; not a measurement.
{"formula": "Ag2CdSnSe2S2", "space_group": "Fmm2", "property": "Mössbauer parameters", "of": {"nucleus": "119Sn"}, "method": {"name": "r²SCAN+rVV10", "program": "dft", "known_error": "In our tests its isomer shifts missed 27 measured ones by 0.12 mm/s on average, and its splittings were typically a quarter off, and too large for tin(II)."}, "notes": ["The parameters are for atoms at rest. The splitting has the sign of eQVzz, for the excited nucleus's tabulated quadrupole moment Q of −132 mb (Stone, IAEA, INDC(NDS)-0833, 2021).", "The isomer shift is against CaSnO₃ or SnO₂, from the density at the nucleus by a straight line that is fitted to measured shifts. How well it ranks similar crystals hasn't been tested.", "Spin–orbit coupling is left out, which can move the gradients at and beside Sn. In our tests it moved some heavy elements' by next to nothing, and Bi's in Bi₂Se₃ by over half.", "The remaining notes are on the crystal's structure and ground state.", "The ground state's two gaps alone don't show whether spin–orbit coupling has inverted the bands.", "r²SCAN+rVV10 puts Cu's and Ag's filled d levels too high, so such a compound's gap is typically 0.6 to 1.1 eV too narrow, and can close."], "structure": {"cell": {"a": 8.15, "b": 8.374, "c": 12.09}, "sites": [["Ag", "8b", 0.25, 0.25, 0], ["Cd", "4a", 0, 0, 0.2307], ["Sn", "4a", 0, 0, 0.7364], ["Se", "8c", 0, 0.2444, 0.8605], ["S", "8d", 0.2376, 0, 0.6143]], "relaxed_in": "r²SCAN+rVV10", "starting_structure": "a calculated one from the Open Quantum Materials Database"}, "values": {"sites": {"Sn": {"isomer_shift_mm_per_s": 1.55, "quadrupole_splitting_mm_per_s": 0.09, "Vzz_1e21_V_per_m2": -1.1, "asymmetry": 0.06, "Vzz_axis": "along b"}}}, "ground_state": {"method": "r²SCAN+rVV10", "program": "dft", "energy_above_hull_meV_per_atom": 24, "magnetic_order": "none"}, "notes_on_the_results": {"notes": ["By Löwdin's projections, Sn's valence shell holds 1.23 s and 1.99 p electrons, of which the p orbital along the axis of Vzz holds 0.69 electrons, and the two across it 0.65 each on average. These counts move charge from anions to cations, so they compare only between sites with like neighbours, and to about 0.03 electron. So small an imbalance says little about the gradient. In a few test crystals an s electron was worth about +3.6 mm/s of shift, and a p electron −0.4."]}, "run_times": {"this_property": ["r²SCAN+rVV10 single point with electric field gradients (8 atoms, 180 k-points): 29 s on 4 vCPUs (AMD EPYC).", "r²SCAN+rVV10 single point (8 atoms, 180 k-points): 18 s on 4 vCPUs (AMD EPYC).", "Together these used 3.1 vCPU-minutes."]}}